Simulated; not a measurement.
{"material": "amorphous Y₀.₈Hf₀.₂O₁.₁₆N₀.₂₉ on GaN", "family": "amorphous insulators on GaN and silicon carbide", "design": {"channel": "GaN", "host": "Y", "guest": "Hf", "share": 0.2, "nitrogen": 0.2}, "what": "one periodic stack of amorphous Y₀.₈Hf₀.₂O₁.₁₆N₀.₂₉ and GaN(0001), with two interfaces", "formula": "Ga120Hf9Y34H18N134O57", "method": "Quenched from the melt with the learned potential PET-MAD, and partly relaxed in r²SCAN with the channel's inner planes held. The barriers use this stack's line-up, HSE06 edges for the channel, and dielectric-dependent PBE0 edges for the vibrating glass. The channel is two mirrored halves, whose backs are capped with hydrogen and face each other across a gap.", "check_against_measurements": {"summary": "Barriers for holes were compared with 18 photoemission values from three groups, mostly of simple oxides on GaN. A change of insulator within one group's values was 0.63 eV off, against 1.03 eV for predicting no change, but among the metal oxides alone it was hardly better than predicting no change. Barriers for electrons failed the same check (1.6 eV off, no better than no change), and oxynitrides, the interface's own dipole and the other properties are unchecked.", "properties": {"barrier for holes": {"bar": "missed, with an error in a change of 0.63 eV, where 0.5 was allowed and predicting no change gives 1.03", "least_change_taken_as_resolved": "0.65 eV"}}, "failed": {"barrier for electrons": "an error in a change of 1.63 eV, against a bar of 0.50 and 1.60 for predicting no change"}}, "known_limit": "Against 12 measured cases on GaN and SiC, ten of this method's conduction edges were within about 0.8 eV, as often high as low. MgO's was about 3 eV too low, and that of an oxide of Al and Ti 1.5 eV too high. So a change in the barrier for electrons between insulators was no better than predicting none.", "caveats": ["By our own rule, a cell is partly crystallised if its cations' strongest Bragg peak is over half a perfect crystal's. Glassy ones have 0.15 to 0.4 of it, and some lie between.", "The hybrid's gaps of these glasses can miss those of real films by about 2 eV either way. Silica's is 9.9 eV against a measured 8.9 (Afanas'ev and Stesmans, 2000), and MgO's barriers on GaN are 2.3 eV for holes and 0.1 for electrons, against a measured 1.2 and 2.8 (Supardan and colleagues, 2019)."], "quench_ps": 13.8, "partly_crystallised": false, "strongest_bragg_peak_of_the_cations": 0.479, "barriers_ev": {"electrons": 1.077, "holes": 0.025}, "r2scan_gap_at_one_k_point_ev": 1.397, "largest_force_left_ev_angstrom": 0.193, "structure_from_learned_potential": {"lattice_angstrom": [[9.567, 5.524, 0.0], [-9.567, 5.524, 0.0], [0.0, 0.0, 46.303]], "sites_fractional": [["Ga", 0.9807, 0.4861, 0.6077], ["Ga", 0.1809, 0.8291, 0.6106], ["Ga", 0.9995, 0.9941, 0.6096], ["Ga", 0.1743, 0.351, 0.6044], ["Ga", 0.3353, 0.668, 0.598], ["Ga", 0.3155, 0.1534, 0.6065], ["Ga", 0.5205, 0.49, 0.6037], ["Ga", 0.6585, 0.8269, 0.6053], ["Ga", 0.5101, 0.0247, 0.6059], ["Ga", 0.6612, 0.3189, 0.6039], ["Ga", 0.8409, 0.6736, 0.6103], ["Ga", 0.848, 0.1651, 0.6069], ["N", 0.159, 0.6538, 0.5931], ["N", 0.3328, 0.9969, 0.5917], ["N", 0.1568, 0.1709, 0.5927], ["N", 0.3526, 0.5064, 0.5917], ["N", 0.4985, 0.8425, 0.5922], ["N", 0.493, 0.3147, 0.5908], ["N", 0.6739, 0.6677, 0.5924], ["N", 0.8315, 0.9905, 0.5934], ["N", 0.685, 0.17, 0.5899], ["N", 0.8229, 0.4984, 0.5936], ["N", 0.0114, 0.8335, 0.5948], ["N", 0.0026, 0.337, 0.5913], ["Ga", 0.1629, 0.6656, 0.5498], ["Ga", 0.3325, 0.999, 0.5502], ["Ga", 0.1645, 0.1662, 0.5504], ["Ga", 0.3354, 0.4988, 0.5486], ["Ga", 0.502, 0.8371, 0.549], ["Ga", 0.4986, 0.3297, 0.5489], ["Ga", 0.669, 0.6674, 0.55], ["Ga", 0.8344, 0.9996, 0.5507], ["Ga", 0.6692, 0.1671, 0.5487], ["Ga", 0.8321, 0.5007, 0.5505], ["Ga", 0.002, 0.8339, 0.5517], ["Ga", 0.9994, 0.3337, 0.5496], ["N", 0.0, 0.5, 0.536], ["N", 0.1667, 0.8333, 0.536], ["N", 0.0, 0.0, 0.536], ["N", 0.1667, 0.3333, 0.536], ["N", 0.3333, 0.6667, 0.536], ["N", 0.3333, 0.1667, 0.536], ["N", 0.5, 0.5, 0.536], ["N", 0.6667, 0.8333, 0.536], ["N", 0.5, 0.0, 0.536], ["N", 0.6667, 0.3333, 0.536], ["N", 0.8333, 0.6667, 0.536], ["N", 0.8333, 0.1667, 0.536], ["Ga", 0.0, 0.5, 0.4938], ["Ga", 0.1667, 0.8333, 0.4938], ["Ga", 0.0, 0.0, 0.4938], ["Ga", 0.1667, 0.3333, 0.4938], ["Ga", 0.3333, 0.6667, 0.4938], ["Ga", 0.3333, 0.1667, 0.4938], ["Ga", 0.5, 0.5, 0.4938], ["Ga", 0.6667, 0.8333, 0.4938], ["Ga", 0.5, 0.0, 0.4938], ["Ga", 0.6667, 0.3333, 0.4938], ["Ga", 0.8333, 0.6667, 0.4938], ["Ga", 0.8333, 0.1667, 0.4938], ["N", 0.1667, 0.6667, 0.4799], ["N", 0.3333, 1.0, 0.4799], ["N", 0.1667, 0.1667, 0.4799], ["N", 0.3333, 0.5, 0.4799], ["N", 0.5, 0.8333, 0.4799], ["N", 0.5, 0.3333, 0.4799], ["N", 0.6667, 0.6667, 0.4799], ["N", 0.8333, 1.0, 0.4799], ["N", 0.6667, 0.1667, 0.4799], ["N", 0.8333, 0.5, 0.4799], ["N", 0.0, 0.8333, 0.4799], ["N", 1.0, 0.3333, 0.4799], ["Ga", 0.1667, 0.6667, 0.4377], ["Ga", 0.3333, 1.0, 0.4377], ["Ga", 0.1667, 0.1667, 0.4377], ["Ga", 0.3333, 0.5, 0.4377], ["Ga", 0.5, 0.8333, 0.4377], ["Ga", 0.5, 0.3333, 0.4377], ["Ga", 0.6667, 0.6667, 0.4377], ["Ga", 0.8333, 1.0, 0.4377], ["Ga", 0.6667, 0.1667, 0.4377], ["Ga", 0.8333, 0.5, 0.4377], ["Ga", 0.0, 0.8333, 0.4377], ["Ga", 1.0, 0.3333, 0.4377], ["N", 0.0, 0.5, 0.4239], ["N", 0.1667, 0.8333, 0.4239], ["N", 0.0, 0.0, 0.4239], ["N", 0.1667, 0.3333, 0.4239], ["N", 0.3333, 0.6667, 0.4239], ["N", 0.3333, 0.1667, 0.4239], ["N", 0.5, 0.5, 0.4239], ["N", 0.6667, 0.8333, 0.4239], ["N", 0.5, 0.0, 0.4239], ["N", 0.6667, 0.3333, 0.4239], ["N", 0.8333, 0.6667, 0.4239], ["N", 0.8333, 0.1667, 0.4239], ["Ga", 0.0, 0.5, 0.3816], ["Ga", 0.1667, 0.8333, 0.3816], ["Ga", 0.0, 0.0, 0.3816], ["Ga", 0.1667, 0.3333, 0.3816], ["Ga", 0.3333, 0.6667, 0.3816], ["Ga", 0.3333, 0.1667, 0.3816], ["Ga", 0.5, 0.5, 0.3816], ["Ga", 0.6667, 0.8333, 0.3816], ["Ga", 0.5, 0.0, 0.3816], ["Ga", 0.6667, 0.3333, 0.3816], ["Ga", 0.8333, 0.6667, 0.3816], ["Ga", 0.8333, 0.1667, 0.3816], ["N", 0.1667, 0.6667, 0.3678], ["N", 0.3333, 1.0, 0.3678], ["N", 0.1667, 0.1667, 0.3678], ["N", 0.3333, 0.5, 0.3678], ["N", 0.5, 0.8333, 0.3678], ["N", 0.5, 0.3333, 0.3678], ["N", 0.6667, 0.6667, 0.3678], ["N", 0.8333, 1.0, 0.3678], ["N", 0.6667, 0.1667, 0.3678], ["N", 0.8333, 0.5, 0.3678], ["N", 0.0, 0.8333, 0.3678], ["N", 1.0, 0.3333, 0.3678], ["H", 0.3333, 1.0, 0.3457], ["H", 0.1667, 0.1667, 0.3457], ["H", 0.3333, 0.5, 0.3457], ["H", 0.5, 0.8333, 0.3457], ["H", 0.6667, 0.6667, 0.3457], ["H", 0.6667, 0.1667, 0.3457], ["H", 0.8333, 0.5, 0.3457], ["H", 0.0, 0.8333, 0.3457], ["H", 1.0, 0.3333, 0.3457], ["Ga", 0.0016, 0.505, 0.0007], ["Ga", 0.1598, 0.8424, 0.0007], ["Ga", 0.9856, 0.9932, 0.9983], ["Ga", 0.1596, 0.3227, 0.9986], ["Ga", 0.3257, 0.6698, 0.9963], ["Ga", 0.3343, 0.1677, 0.9989], ["Ga", 0.4971, 0.5007, 0.0063], ["Ga", 0.6559, 0.823, 0.9973], ["Ga", 0.4906, 0.993, 0.9968], ["Ga", 0.668, 0.3358, 0.9981], ["Ga", 0.8338, 0.6644, 0.001], ["Ga", 0.8283, 0.1645, 0.0088], ["N", 0.1656, 0.6738, 0.0138], ["N", 0.3343, 0.0033, 0.0139], ["N", 0.1612, 0.1592, 0.013], ["N", 0.326, 0.4982, 0.0118], ["N", 0.4945, 0.8304, 0.0125], ["N", 0.5014, 0.3347, 0.0136], ["N", 0.6656, 0.6647, 0.0147], ["N", 0.8203, 0.9927, 0.0146], ["N", 0.6588, 0.164, 0.0125], ["N", 0.8313, 0.4967, 0.0142], ["N", 0.9914, 0.8337, 0.0152], ["N", 0.9987, 0.3331, 0.0142], ["Ga", 0.1676, 0.6687, 0.0557], ["Ga", 0.3337, 0.0003, 0.0557], ["Ga", 0.1659, 0.1648, 0.0553], ["Ga", 0.3309, 0.5005, 0.0559], ["Ga", 0.4995, 0.8332, 0.0548], ["Ga", 0.5001, 0.332, 0.0564], ["Ga", 0.6683, 0.6681, 0.0568], ["Ga", 0.8321, 0.9966, 0.0569], ["Ga", 0.6627, 0.1658, 0.0563], ["Ga", 0.8331, 0.4996, 0.0561], ["Ga", 0.9996, 0.8337, 0.0565], ["Ga", 0.0019, 0.3354, 0.057], ["N", 0.0, 0.5, 0.0699], ["N", 0.1667, 0.8333, 0.0699], ["N", 0.0, 0.0, 0.0699], ["N", 0.1667, 0.3333, 0.0699], ["N", 0.3333, 0.6667, 0.0699], ["N", 0.3333, 0.1667, 0.0699], ["N", 0.5, 0.5, 0.0699], ["N", 0.6667, 0.8333, 0.0699], ["N", 0.5, 0.0, 0.0699], ["N", 0.6667, 0.3333, 0.0699], ["N", 0.8333, 0.6667, 0.0699], ["N", 0.8333, 0.1667, 0.0699], ["Ga", 0.0, 0.5, 0.1122], ["Ga", 0.1667, 0.8333, 0.1122], ["Ga", 0.0, 0.0, 0.1122], ["Ga", 0.1667, 0.3333, 0.1122], ["Ga", 0.3333, 0.6667, 0.1122], ["Ga", 0.3333, 0.1667, 0.1122], ["Ga", 0.5, 0.5, 0.1122], ["Ga", 0.6667, 0.8333, 0.1122], ["Ga", 0.5, 0.0, 0.1122], ["Ga", 0.6667, 0.3333, 0.1122], ["Ga", 0.8333, 0.6667, 0.1122], ["Ga", 0.8333, 0.1667, 0.1122], ["N", 0.1667, 0.6667, 0.126], ["N", 0.3333, 1.0, 0.126], ["N", 0.1667, 0.1667, 0.126], ["N", 0.3333, 0.5, 0.126], ["N", 0.5, 0.8333, 0.126], ["N", 0.5, 0.3333, 0.126], ["N", 0.6667, 0.6667, 0.126], ["N", 0.8333, 1.0, 0.126], ["N", 0.6667, 0.1667, 0.126], ["N", 0.8333, 0.5, 0.126], ["N", 0.0, 0.8333, 0.126], ["N", 1.0, 0.3333, 0.126], ["Ga", 0.1667, 0.6667, 0.1683], ["Ga", 0.3333, 1.0, 0.1683], ["Ga", 0.1667, 0.1667, 0.1683], ["Ga", 0.3333, 0.5, 0.1683], ["Ga", 0.5, 0.8333, 0.1683], ["Ga", 0.5, 0.3333, 0.1683], ["Ga", 0.6667, 0.6667, 0.1683], ["Ga", 0.8333, 1.0, 0.1683], ["Ga", 0.6667, 0.1667, 0.1683], ["Ga", 0.8333, 0.5, 0.1683], ["Ga", 0.0, 0.8333, 0.1683], ["Ga", 1.0, 0.3333, 0.1683], ["N", 0.0, 0.5, 0.1821], ["N", 0.1667, 0.8333, 0.1821], ["N", 0.0, 0.0, 0.1821], ["N", 0.1667, 0.3333, 0.1821], ["N", 0.3333, 0.6667, 0.1821], ["N", 0.3333, 0.1667, 0.1821], ["N", 0.5, 0.5, 0.1821], ["N", 0.6667, 0.8333, 0.1821], ["N", 0.5, 0.0, 0.1821], ["N", 0.6667, 0.3333, 0.1821], ["N", 0.8333, 0.6667, 0.1821], ["N", 0.8333, 0.1667, 0.1821], ["Ga", 0.0, 0.5, 0.2244], ["Ga", 0.1667, 0.8333, 0.2244], ["Ga", 0.0, 0.0, 0.2244], ["Ga", 0.1667, 0.3333, 0.2244], ["Ga", 0.3333, 0.6667, 0.2244], ["Ga", 0.3333, 0.1667, 0.2244], ["Ga", 0.5, 0.5, 0.2244], ["Ga", 0.6667, 0.8333, 0.2244], ["Ga", 0.5, 0.0, 0.2244], ["Ga", 0.6667, 0.3333, 0.2244], ["Ga", 0.8333, 0.6667, 0.2244], ["Ga", 0.8333, 0.1667, 0.2244], ["N", 0.1667, 0.6667, 0.2382], ["N", 0.3333, 1.0, 0.2382], ["N", 0.1667, 0.1667, 0.2382], ["N", 0.3333, 0.5, 0.2382], ["N", 0.5, 0.8333, 0.2382], ["N", 0.5, 0.3333, 0.2382], ["N", 0.6667, 0.6667, 0.2382], ["N", 0.8333, 1.0, 0.2382], ["N", 0.6667, 0.1667, 0.2382], ["N", 0.8333, 0.5, 0.2382], ["N", 0.0, 0.8333, 0.2382], ["N", 1.0, 0.3333, 0.2382], ["H", 0.3333, 1.0, 0.2602], ["H", 0.1667, 0.1667, 0.2602], ["H", 0.3333, 0.5, 0.2602], ["H", 0.5, 0.8333, 0.2602], ["H", 0.6667, 0.6667, 0.2602], ["H", 0.6667, 0.1667, 0.2602], ["H", 0.8333, 0.5, 0.2602], ["H", 0.0, 0.8333, 0.2602], ["H", 1.0, 0.3333, 0.2602], ["O", 0.3958, 0.9295, 0.7917], ["Y", 0.5112, 0.1709, 0.9313], ["Y", 0.1509, 0.4591, 0.9334], ["O", 0.5958, 0.7889, 0.6437], ["Y", 0.8577, 0.4971, 0.9329], ["O", 0.1052, 0.1125, 0.8511], ["O", 0.1322, 0.2922, 0.9595], ["Y", 0.232, 0.3398, 0.8498], ["O", 0.2064, 0.4262, 0.643], ["O", 0.0655, 0.7906, 0.774], ["O", 0.8465, 0.6611, 0.9613], ["O", 0.3653, 0.6754, 0.6834], ["Hf", 0.0374, 0.4617, 0.8135], ["O", 0.6793, 0.1359, 0.9042], ["Y", 0.8689, 0.3019, 0.873], ["N", 0.2639, 0.6552, 0.8193], ["O", 0.7951, 0.4519, 0.8743], ["Y", 0.9298, 0.1277, 0.8139], ["Y", 0.9406, 0.6888, 0.8713], ["O", 0.9352, 0.4612, 0.6476], ["O", 0.0846, 0.6482, 0.9031], ["O", 0.9849, 0.8707, 0.9049], ["Y", 0.6745, 0.7093, 0.8205], ["Y", 0.6076, 0.978, 0.8727], ["O", 0.6721, 0.3337, 0.6929], ["N", 0.847, 0.2734, 0.8209], ["Y", 0.1472, 0.5734, 0.6648], ["Y", 0.3426, 0.9782, 0.7461], ["O", 0.5592, 0.8106, 0.7493], ["O", 0.1233, 0.8525, 0.718], ["O", 0.9851, 0.6165, 0.8254], ["Y", 0.858, 0.1194, 0.9325], ["Y", 0.0655, 0.6457, 0.7364], ["O", 0.8291, 0.0741, 0.8582], ["O", 0.8211, 0.7749, 0.7816], ["N", 0.6248, 0.6394, 0.6965], ["Y", 0.1503, 0.9354, 0.6732], ["O", 0.2863, 0.7236, 0.753], ["O", 0.5506, 0.5429, 0.8544], ["O", 0.7091, 0.5357, 0.8107], ["O", 0.2479, 0.3795, 0.7442], ["Hf", 0.5369, 0.5024, 0.8953], ["O", 0.9334, 0.3396, 0.9184], ["O", 0.7343, 0.6162, 0.9091], ["O", 0.036, 0.1516, 0.9062], ["N", 0.2502, 0.1117, 0.7617], ["O", 0.1005, 0.1086, 0.707], ["Y", 0.6659, 0.6713, 0.7444], ["Hf", 0.8141, 0.7982, 0.9377], ["O", 0.5681, 0.4573, 0.6423], ["Y", 0.774, 0.866, 0.6766], ["N", 0.3811, 0.5439, 0.9065], ["Y", 0.6062, 0.1069, 0.8024], ["Y", 0.6758, 0.3268, 0.7417], ["Y", 0.4598, 0.5558, 0.6639], ["O", 0.7532, 0.9132, 0.9054], ["O", 0.0175, 0.5161, 0.9617], ["Y", 0.7725, 0.2144, 0.6745], ["Y", 0.7576, 0.5543, 0.6832], ["O", 0.6817, 0.3357, 0.958], ["Y", 0.0151, 0.9462, 0.7489], ["Hf", 0.7149, 0.0092, 0.7341], ["N", 0.2643, 0.1294, 0.6454], ["Y", 0.3454, 0.5986, 0.7272], ["N", 0.6333, 0.7691, 0.958], ["Hf", 0.2966, 0.2369, 0.7242], ["Hf", 0.4746, 0.7294, 0.9304], ["O", 0.5929, 0.0899, 0.7522], ["Y", 0.3184, 0.0828, 0.8646], ["Y", 0.1517, 0.0842, 0.9385], ["O", 0.8367, 0.2319, 0.7217], ["O", 0.4875, 0.5986, 0.7856], ["Y", 0.0217, 0.3202, 0.7481], ["O", 0.9065, 0.1793, 0.6452], ["N", 0.8189, 0.5723, 0.7403], ["O", 0.5733, 0.2755, 0.7922], ["O", 0.8968, 0.0974, 0.7665], ["N", 0.3108, 0.673, 0.9555], ["O", 0.9822, 0.9805, 0.6507], ["Y", 0.2417, 0.6669, 0.8693], ["O", 0.3782, 0.2736, 0.8328], ["O", 0.4192, 0.8252, 0.8974], ["Y", 0.4776, 0.8906, 0.6639], ["O", 0.2993, 0.0304, 0.91], ["O", 0.5265, 0.1087, 0.8485], ["N", 0.6661, 0.9882, 0.6916], ["O", 0.3596, 0.1995, 0.9598], ["Y", 0.4702, 0.2401, 0.6663], ["Y", 0.6126, 0.3629, 0.8411], ["N", 0.9831, 0.48, 0.7726], ["N", 0.9366, 0.9859, 0.959], ["O", 0.5979, 0.876, 0.8169], ["O", 0.479, 0.3014, 0.8907], ["O", 0.8546, 0.7054, 0.6499], ["N", 0.5629, 0.1161, 0.6436], ["O", 0.8193, 0.8913, 0.7245], ["O", 0.0998, 0.4376, 0.862], ["O", 0.1145, 0.5067, 0.711], ["O", 0.8611, 0.8175, 0.8494], ["Hf", 0.8752, 0.6145, 0.7847], ["O", 0.1277, 0.3272, 0.8085], ["Y", 0.1906, 0.8107, 0.8117], ["Y", 0.1228, 0.2091, 0.6637], ["Y", 0.3999, 0.3252, 0.7851], ["O", 0.1938, 0.851, 0.8572], ["O", 0.1518, 0.8954, 0.9631], ["O", 0.5017, 0.3748, 0.7421], ["Y", 0.2433, 0.8276, 0.9325], ["Hf", 0.4298, 0.7527, 0.7899], ["N", 0.2261, 0.8034, 0.6498], ["Hf", 0.9352, 0.9855, 0.8775], ["O", 0.4728, 0.9864, 0.9567], ["O", 0.3676, 0.1056, 0.705], ["O", 0.3421, 0.3518, 0.6862]]}, "structure_after_r2scan": {"lattice_angstrom": [[9.567, 5.524, 0.0], [-9.567, 5.524, 0.0], [0.0, 0.0, 46.303]], "sites_fractional": [["Ga", 0.9792, 0.4824, 0.6076], ["Ga", 0.1822, 0.825, 0.6084], ["Ga", 0.9962, 0.9942, 0.6089], ["Ga", 0.1742, 0.3491, 0.605], ["Ga", 0.3341, 0.6668, 0.5987], ["Ga", 0.315, 0.1501, 0.6088], ["Ga", 0.5191, 0.4882, 0.6045], ["Ga", 0.6585, 0.8265, 0.6053], ["Ga", 0.5112, 0.0258, 0.6049], ["Ga", 0.6544, 0.3082, 0.608], ["Ga", 0.8434, 0.6698, 0.6108], ["Ga", 0.846, 0.1633, 0.6071], ["N", 0.1572, 0.6496, 0.5919], ["N", 0.3332, 0.9971, 0.5915], ["N", 0.1583, 0.1695, 0.5935], ["N", 0.3519, 0.5057, 0.5919], ["N", 0.4978, 0.8416, 0.5923], ["N", 0.4915, 0.3124, 0.5918], ["N", 0.675, 0.6667, 0.5932], ["N", 0.8301, 0.9898, 0.5929], ["N", 0.6859, 0.1691, 0.5895], ["N", 0.8194, 0.4928, 0.5945], ["N", 0.0112, 0.8334, 0.5946], ["N", 0.0027, 0.334, 0.5914], ["Ga", 0.1627, 0.6647, 0.5495], ["Ga", 0.3327, 0.9999, 0.5501], ["Ga", 0.1652, 0.1663, 0.551], ["Ga", 0.3356, 0.4989, 0.5491], ["Ga", 0.5016, 0.837, 0.5493], ["Ga", 0.4987, 0.3287, 0.5501], ["Ga", 0.6693, 0.6671, 0.5505], ["Ga", 0.834, 0.9998, 0.5506], ["Ga", 0.6699, 0.1681, 0.5489], ["Ga", 0.8304, 0.4991, 0.5514], ["Ga", 0.0014, 0.8336, 0.5517], ["Ga", 0.9994, 0.3335, 0.5499], ["N", 0.0, 0.5, 0.536], ["N", 0.1667, 0.8333, 0.536], ["N", 0.0, 0.0, 0.536], ["N", 0.1667, 0.3333, 0.536], ["N", 0.3333, 0.6667, 0.536], ["N", 0.3333, 0.1667, 0.536], ["N", 0.5, 0.5, 0.536], ["N", 0.6667, 0.8333, 0.536], ["N", 0.5, 0.0, 0.536], ["N", 0.6667, 0.3333, 0.536], ["N", 0.8333, 0.6667, 0.536], ["N", 0.8333, 0.1667, 0.536], ["Ga", 0.0, 0.5, 0.4938], ["Ga", 0.1667, 0.8333, 0.4938], ["Ga", 0.0, 0.0, 0.4938], ["Ga", 0.1667, 0.3333, 0.4938], ["Ga", 0.3333, 0.6667, 0.4938], ["Ga", 0.3333, 0.1667, 0.4938], ["Ga", 0.5, 0.5, 0.4938], ["Ga", 0.6667, 0.8333, 0.4938], ["Ga", 0.5, 0.0, 0.4938], ["Ga", 0.6667, 0.3333, 0.4938], ["Ga", 0.8333, 0.6667, 0.4938], ["Ga", 0.8333, 0.1667, 0.4938], ["N", 0.1667, 0.6667, 0.4799], ["N", 0.3333, 1.0, 0.4799], ["N", 0.1667, 0.1667, 0.4799], ["N", 0.3333, 0.5, 0.4799], ["N", 0.5, 0.8333, 0.4799], ["N", 0.5, 0.3333, 0.4799], ["N", 0.6667, 0.6667, 0.4799], ["N", 0.8333, 1.0, 0.4799], ["N", 0.6667, 0.1667, 0.4799], ["N", 0.8333, 0.5, 0.4799], ["N", 0.0, 0.8333, 0.4799], ["N", 1.0, 0.3333, 0.4799], ["Ga", 0.1667, 0.6667, 0.4377], ["Ga", 0.3333, 1.0, 0.4377], ["Ga", 0.1667, 0.1667, 0.4377], ["Ga", 0.3333, 0.5, 0.4377], ["Ga", 0.5, 0.8333, 0.4377], ["Ga", 0.5, 0.3333, 0.4377], ["Ga", 0.6667, 0.6667, 0.4377], ["Ga", 0.8333, 1.0, 0.4377], ["Ga", 0.6667, 0.1667, 0.4377], ["Ga", 0.8333, 0.5, 0.4377], ["Ga", 0.0, 0.8333, 0.4377], ["Ga", 1.0, 0.3333, 0.4377], ["N", 0.0, 0.5, 0.4239], ["N", 0.1667, 0.8333, 0.4239], ["N", 0.0, 0.0, 0.4239], ["N", 0.1667, 0.3333, 0.4239], ["N", 0.3333, 0.6667, 0.4239], ["N", 0.3333, 0.1667, 0.4239], ["N", 0.5, 0.5, 0.4239], ["N", 0.6667, 0.8333, 0.4239], ["N", 0.5, 0.0, 0.4239], ["N", 0.6667, 0.3333, 0.4239], ["N", 0.8333, 0.6667, 0.4239], ["N", 0.8333, 0.1667, 0.4239], ["Ga", 0.0, 0.5, 0.3816], ["Ga", 0.1667, 0.8333, 0.3816], ["Ga", 0.0, 0.0, 0.3816], ["Ga", 0.1667, 0.3333, 0.3816], ["Ga", 0.3333, 0.6667, 0.3816], ["Ga", 0.3333, 0.1667, 0.3816], ["Ga", 0.5, 0.5, 0.3816], ["Ga", 0.6667, 0.8333, 0.3816], ["Ga", 0.5, 0.0, 0.3816], ["Ga", 0.6667, 0.3333, 0.3816], ["Ga", 0.8333, 0.6667, 0.3816], ["Ga", 0.8333, 0.1667, 0.3816], ["N", 0.1667, 0.6667, 0.3678], ["N", 0.3333, 1.0, 0.3678], ["N", 0.1667, 0.1667, 0.3678], ["N", 0.3333, 0.5, 0.3678], ["N", 0.5, 0.8333, 0.3678], ["N", 0.5, 0.3333, 0.3678], ["N", 0.6667, 0.6667, 0.3678], ["N", 0.8333, 1.0, 0.3678], ["N", 0.6667, 0.1667, 0.3678], ["N", 0.8333, 0.5, 0.3678], ["N", 0.0, 0.8333, 0.3678], ["N", 1.0, 0.3333, 0.3678], ["H", 0.3333, 1.0, 0.3457], ["H", 0.1667, 0.1667, 0.3457], ["H", 0.3333, 0.5, 0.3457], ["H", 0.5, 0.8333, 0.3457], ["H", 0.6667, 0.6667, 0.3457], ["H", 0.6667, 0.1667, 0.3457], ["H", 0.8333, 0.5, 0.3457], ["H", 0.0, 0.8333, 0.3457], ["H", 1.0, 0.3333, 0.3457], ["Ga", 0.0048, 0.5087, 0.0004], ["Ga", 0.1632, 0.8464, 0.0001], ["Ga", 0.9907, 0.9988, 0.9978], ["Ga", 0.1621, 0.3274, 0.9979], ["Ga", 0.3291, 0.6745, 0.9957], ["Ga", 0.3383, 0.1716, 0.9986], ["Ga", 0.4996, 0.5036, 0.0056], ["Ga", 0.659, 0.8262, 0.9968], ["Ga", 0.4941, 0.9974, 0.9967], ["Ga", 0.672, 0.3406, 0.998], ["Ga", 0.8373, 0.6691, 0.0009], ["Ga", 0.8313, 0.1671, 0.0086], ["N", 0.1689, 0.6779, 0.0136], ["N", 0.3373, 0.0067, 0.014], ["N", 0.1655, 0.1648, 0.0127], ["N", 0.3289, 0.502, 0.0116], ["N", 0.498, 0.8341, 0.0123], ["N", 0.5051, 0.3385, 0.0137], ["N", 0.6682, 0.6675, 0.0145], ["N", 0.8236, 0.9955, 0.0143], ["N", 0.6625, 0.168, 0.0124], ["N", 0.8349, 0.5012, 0.0142], ["N", 0.9956, 0.8385, 0.015], ["N", 0.0009, 0.3362, 0.0141], ["Ga", 0.1681, 0.6695, 0.0554], ["Ga", 0.3339, 0.0006, 0.0555], ["Ga", 0.1664, 0.1656, 0.0549], ["Ga", 0.3311, 0.5009, 0.0554], ["Ga", 0.4997, 0.8335, 0.0545], ["Ga", 0.5004, 0.3326, 0.0562], ["Ga", 0.6685, 0.6683, 0.0565], ["Ga", 0.8322, 0.9966, 0.0565], ["Ga", 0.6628, 0.1661, 0.056], ["Ga", 0.8335, 0.5002, 0.0559], ["Ga", 0.0001, 0.8343, 0.0562], ["Ga", 0.0023, 0.3359, 0.0567], ["N", 0.0, 0.5, 0.0699], ["N", 0.1667, 0.8333, 0.0699], ["N", 0.0, 0.0, 0.0699], ["N", 0.1667, 0.3333, 0.0699], ["N", 0.3333, 0.6667, 0.0699], ["N", 0.3333, 0.1667, 0.0699], ["N", 0.5, 0.5, 0.0699], ["N", 0.6667, 0.8333, 0.0699], ["N", 0.5, 0.0, 0.0699], ["N", 0.6667, 0.3333, 0.0699], ["N", 0.8333, 0.6667, 0.0699], ["N", 0.8333, 0.1667, 0.0699], ["Ga", 0.0, 0.5, 0.1122], ["Ga", 0.1667, 0.8333, 0.1122], ["Ga", 0.0, 0.0, 0.1122], ["Ga", 0.1667, 0.3333, 0.1122], ["Ga", 0.3333, 0.6667, 0.1122], ["Ga", 0.3333, 0.1667, 0.1122], ["Ga", 0.5, 0.5, 0.1122], ["Ga", 0.6667, 0.8333, 0.1122], ["Ga", 0.5, 0.0, 0.1122], ["Ga", 0.6667, 0.3333, 0.1122], ["Ga", 0.8333, 0.6667, 0.1122], ["Ga", 0.8333, 0.1667, 0.1122], ["N", 0.1667, 0.6667, 0.126], ["N", 0.3333, 1.0, 0.126], ["N", 0.1667, 0.1667, 0.126], ["N", 0.3333, 0.5, 0.126], ["N", 0.5, 0.8333, 0.126], ["N", 0.5, 0.3333, 0.126], ["N", 0.6667, 0.6667, 0.126], ["N", 0.8333, 1.0, 0.126], ["N", 0.6667, 0.1667, 0.126], ["N", 0.8333, 0.5, 0.126], ["N", 0.0, 0.8333, 0.126], ["N", 1.0, 0.3333, 0.126], ["Ga", 0.1667, 0.6667, 0.1683], ["Ga", 0.3333, 1.0, 0.1683], ["Ga", 0.1667, 0.1667, 0.1683], ["Ga", 0.3333, 0.5, 0.1683], ["Ga", 0.5, 0.8333, 0.1683], ["Ga", 0.5, 0.3333, 0.1683], ["Ga", 0.6667, 0.6667, 0.1683], ["Ga", 0.8333, 1.0, 0.1683], ["Ga", 0.6667, 0.1667, 0.1683], ["Ga", 0.8333, 0.5, 0.1683], ["Ga", 0.0, 0.8333, 0.1683], ["Ga", 1.0, 0.3333, 0.1683], ["N", 0.0, 0.5, 0.1821], ["N", 0.1667, 0.8333, 0.1821], ["N", 0.0, 0.0, 0.1821], ["N", 0.1667, 0.3333, 0.1821], ["N", 0.3333, 0.6667, 0.1821], ["N", 0.3333, 0.1667, 0.1821], ["N", 0.5, 0.5, 0.1821], ["N", 0.6667, 0.8333, 0.1821], ["N", 0.5, 0.0, 0.1821], ["N", 0.6667, 0.3333, 0.1821], ["N", 0.8333, 0.6667, 0.1821], ["N", 0.8333, 0.1667, 0.1821], ["Ga", 0.0, 0.5, 0.2244], ["Ga", 0.1667, 0.8333, 0.2244], ["Ga", 0.0, 0.0, 0.2244], ["Ga", 0.1667, 0.3333, 0.2244], ["Ga", 0.3333, 0.6667, 0.2244], ["Ga", 0.3333, 0.1667, 0.2244], ["Ga", 0.5, 0.5, 0.2244], ["Ga", 0.6667, 0.8333, 0.2244], ["Ga", 0.5, 0.0, 0.2244], ["Ga", 0.6667, 0.3333, 0.2244], ["Ga", 0.8333, 0.6667, 0.2244], ["Ga", 0.8333, 0.1667, 0.2244], ["N", 0.1667, 0.6667, 0.2382], ["N", 0.3333, 1.0, 0.2382], ["N", 0.1667, 0.1667, 0.2382], ["N", 0.3333, 0.5, 0.2382], ["N", 0.5, 0.8333, 0.2382], ["N", 0.5, 0.3333, 0.2382], ["N", 0.6667, 0.6667, 0.2382], ["N", 0.8333, 1.0, 0.2382], ["N", 0.6667, 0.1667, 0.2382], ["N", 0.8333, 0.5, 0.2382], ["N", 0.0, 0.8333, 0.2382], ["N", 1.0, 0.3333, 0.2382], ["H", 0.3333, 1.0, 0.2602], ["H", 0.1667, 0.1667, 0.2602], ["H", 0.3333, 0.5, 0.2602], ["H", 0.5, 0.8333, 0.2602], ["H", 0.6667, 0.6667, 0.2602], ["H", 0.6667, 0.1667, 0.2602], ["H", 0.8333, 0.5, 0.2602], ["H", 0.0, 0.8333, 0.2602], ["H", 1.0, 0.3333, 0.2602], ["O", 0.4074, 0.9517, 0.7937], ["Y", 0.525, 0.1824, 0.9306], ["Y", 0.1591, 0.4722, 0.9318], ["O", 0.5973, 0.7961, 0.6438], ["Y", 0.8682, 0.5096, 0.9325], ["O", 0.121, 0.1119, 0.8511], ["O", 0.1334, 0.3037, 0.9588], ["Y", 0.2227, 0.336, 0.8575], ["O", 0.2045, 0.42, 0.6435], ["O", 0.0761, 0.8162, 0.7725], ["O", 0.8559, 0.6743, 0.9616], ["O", 0.3683, 0.6837, 0.6828], ["Hf", 0.0569, 0.4844, 0.8124], ["O", 0.692, 0.1475, 0.9043], ["Y", 0.8752, 0.3175, 0.8713], ["N", 0.2709, 0.6754, 0.819], ["O", 0.8059, 0.4687, 0.8737], ["Y", 0.9469, 0.1496, 0.8131], ["Y", 0.953, 0.7018, 0.8712], ["O", 0.9376, 0.4537, 0.6473], ["O", 0.097, 0.6626, 0.9035], ["O", 0.0004, 0.8884, 0.9056], ["Y", 0.6893, 0.7263, 0.821], ["Y", 0.6227, 0.9908, 0.8718], ["O", 0.6775, 0.3506, 0.6925], ["N", 0.8645, 0.293, 0.8199], ["Y", 0.1482, 0.5698, 0.6647], ["Y", 0.3452, 0.0051, 0.7495], ["O", 0.5614, 0.8228, 0.7516], ["O", 0.1201, 0.8798, 0.7138], ["O", 0.9964, 0.6332, 0.8248], ["Y", 0.8768, 0.1394, 0.9306], ["Y", 0.0737, 0.6747, 0.735], ["O", 0.8499, 0.0944, 0.8583], ["O", 0.8289, 0.7918, 0.7812], ["N", 0.6355, 0.6561, 0.6965], ["Y", 0.1129, 0.8988, 0.6666], ["O", 0.2953, 0.7703, 0.7492], ["O", 0.5862, 0.5671, 0.8563], ["O", 0.7229, 0.5524, 0.8095], ["O", 0.2567, 0.4187, 0.7465], ["Hf", 0.555, 0.516, 0.8962], ["O", 0.9417, 0.3546, 0.9174], ["O", 0.7526, 0.6308, 0.9098], ["O", 0.0638, 0.1784, 0.9037], ["N", 0.2457, 0.141, 0.7641], ["O", 0.0999, 0.1552, 0.7119], ["Y", 0.6658, 0.6805, 0.7457], ["Hf", 0.8267, 0.8127, 0.9373], ["O", 0.5654, 0.4615, 0.6429], ["Y", 0.7697, 0.883, 0.6777], ["N", 0.3928, 0.5518, 0.9066], ["Y", 0.6218, 0.1364, 0.8025], ["Y", 0.6373, 0.3335, 0.7417], ["Y", 0.4674, 0.565, 0.6656], ["O", 0.7718, 0.9302, 0.9053], ["O", 0.0237, 0.5222, 0.9618], ["Y", 0.7728, 0.2263, 0.6741], ["Y", 0.7708, 0.5703, 0.6863], ["O", 0.6907, 0.3469, 0.9581], ["Y", 0.0153, 0.9741, 0.749], ["Hf", 0.7176, 0.0261, 0.7345], ["N", 0.2601, 0.117, 0.6481], ["Y", 0.3528, 0.6355, 0.7285], ["N", 0.6412, 0.7756, 0.9575], ["Hf", 0.301, 0.2718, 0.728], ["Hf", 0.4824, 0.7372, 0.9299], ["O", 0.6049, 0.1135, 0.7535], ["Y", 0.3345, 0.0991, 0.8642], ["Y", 0.1646, 0.0964, 0.9374], ["O", 0.8464, 0.2325, 0.7183], ["O", 0.4966, 0.6208, 0.791], ["Y", 0.0258, 0.3397, 0.7452], ["O", 0.8958, 0.1711, 0.6457], ["N", 0.8189, 0.583, 0.7398], ["O", 0.5642, 0.2887, 0.7927], ["O", 0.9025, 0.1149, 0.7667], ["N", 0.3187, 0.6825, 0.9549], ["O", 0.9735, 0.9818, 0.6497], ["Y", 0.255, 0.6844, 0.8685], ["O", 0.3874, 0.3023, 0.8368], ["O", 0.4344, 0.838, 0.8971], ["Y", 0.4744, 0.8951, 0.6629], ["O", 0.3132, 0.0447, 0.9097], ["O", 0.547, 0.1333, 0.8493], ["N", 0.6505, 0.9928, 0.6924], ["O", 0.3678, 0.2084, 0.9599], ["Y", 0.467, 0.2498, 0.6697], ["Y", 0.622, 0.3847, 0.8406], ["N", 0.0072, 0.5104, 0.7719], ["N", 0.9486, 0.0016, 0.9585], ["O", 0.6063, 0.8924, 0.8214], ["O", 0.4962, 0.3165, 0.8925], ["O", 0.886, 0.7072, 0.6505], ["N", 0.567, 0.1375, 0.6415], ["O", 0.8188, 0.9096, 0.7243], ["O", 0.1097, 0.456, 0.8636], ["O", 0.1178, 0.528, 0.7111], ["O", 0.8764, 0.8315, 0.8497], ["Hf", 0.8868, 0.6315, 0.7836], ["O", 0.1509, 0.3457, 0.8123], ["Y", 0.1961, 0.8296, 0.8115], ["Y", 0.1229, 0.208, 0.6657], ["Y", 0.3834, 0.3593, 0.7899], ["O", 0.207, 0.8653, 0.8573], ["O", 0.1613, 0.9044, 0.9629], ["O", 0.5016, 0.4248, 0.7469], ["Y", 0.2558, 0.8422, 0.9317], ["Hf", 0.4469, 0.7789, 0.7932], ["N", 0.2274, 0.7964, 0.6472], ["Hf", 0.9498, 0.9974, 0.8768], ["O", 0.4811, 0.9973, 0.9569], ["O", 0.4178, 0.1724, 0.716], ["O", 0.3461, 0.3577, 0.6864]]}, "definitions": "The barrier for holes is the channel's valence edge less the insulator's, and that for electrons is the insulator's conduction edge less the channel's. By our own rule, the glass's valence edge passes over one filled level for every 20 anions, which in oxides usually puts it 0.2 to 0.7 eV under the highest, and with nitrogen can put it further. Its conduction edge passes over up to as many empty levels that are spread over fewer than ten atoms.", "run_times": ["r²SCAN and HSE06 on the channel's crystal (4 atoms): 11 s on 16 vCPUs (Intel Xeon).", "melt, quench and vibrations of the glass with PET-MAD, 6 runs (98 atoms): 1,075 to 2,296 s each on 4 vCPUs (AMD EPYC, Intel Xeon).", "r²SCAN relaxation of the glass in the DFT code, 6 runs (98 atoms): 139 to 633 s each on 16 vCPUs (Intel Xeon).", "levels of the glass in the DFT code, once with HSE06 and twice with dielectric-dependent PBE0, 6 runs (98 atoms): 383 to 895 s each on 16 vCPUs (Intel Xeon).", "melt and quench of the insulator on the channel with PET-MAD, 10 runs (282 atoms): 648 to 1,760 s each on 16 vCPUs (AMD EPYC, Intel Xeon).", "r²SCAN relaxation of the stack in the DFT code, 10 runs (372 atoms): 588 to 2,062 s each on 16 vCPUs (Intel Xeon)."]}